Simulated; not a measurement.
{"formula": "Tc2As3", "space_group": "P-1", "property": "relaxed structure and formation energy", "method": {"name": "r²SCAN", "program": "our DFT code", "known_error": "On compounds other than oxides and halides in our tests, it missed measured formation enthalpies by 0.06 eV per atom and volumes by 1.6% on average. Its competing phases and elements may have used any of our builds. Put on one zero, their energies agreed within 0.13 meV per atom in nine of ten, but about one magnetic run in fifty ended in another state."}, "notes": ["A learned potential took the relaxation's first steps, and DFT finished it. No distortion of lower symmetry was looked for, except any that an order of spins or orbitals brings, so the crystal may be unstable against one.", "The hull is built from a list of measured and predicted phases of these elements, in the same method. Most of those were relaxed by a learned potential and then loosely by DFT, which in a few left the potential's cell as it was.", "In our tests the cohesive energies of 22 transition metals missed by 0.4 eV per atom on average, and a compound carries its elements' errors in proportion.", "The density takes Tc's mass number as 98.", "The states at the Fermi level are averaged over about 0.1 eV.", "A label such as Tc1 counts that element's sites, in the structure's order.", "The formation energy is relative to hcp Tc and black As (not its usual form).", "Technetium has no stable isotope, so this crystal is radioactive."], "structure": {"cell": {"a": 6.653, "b": 6.635, "c": 8.006, "alpha": 95.53, "beta": 101.72, "gamma": 104.57}, "sites": [["Tc", "2i", 0.0302, 0.3634, 0.3649], ["Tc", "2i", 0.1314, 0.0726, 0.8662], ["Tc", "2i", 0.4145, 0.9246, 0.1426], ["Tc", "2i", 0.4102, 0.6254, 0.6251], ["As", "2i", 0.0453, 0.7069, 0.9641], ["As", "2i", 0.128, 0.3468, 0.6789], ["As", "2i", 0.2369, 0.0924, 0.3486], ["As", "2i", 0.2645, 0.935, 0.6156], ["As", "2i", 0.3589, 0.6264, 0.315], ["As", "2i", 0.4668, 0.3085, 0.0486]], "relaxed_in": "r²SCAN", "before_relaxation": {"source": "a measured one from the Crystallography Open Database", "space_group": "P-1", "cell": {"a": 6.574, "b": 6.632, "c": 8.023, "alpha": 95.69, "beta": 102.03, "gamma": 104.31}, "sites": [["Tc", "2i", 0.0344, 0.3653, 0.3655], ["Tc", "2i", 0.1282, 0.0727, 0.8662], ["Tc", "2i", 0.4111, 0.9242, 0.1414], ["Tc", "2i", 0.4144, 0.6248, 0.626], ["As", "2i", 0.0427, 0.7006, 0.9615], ["As", "2i", 0.1287, 0.345, 0.6803], ["As", "2i", 0.2363, 0.0892, 0.3504], ["As", "2i", 0.2644, 0.9339, 0.616], ["As", "2i", 0.3601, 0.6321, 0.3144], ["As", "2i", 0.4675, 0.3126, 0.0499]]}}, "values": {"formation_energy_eV_per_atom": -0.319, "energy_above_hull_meV_per_atom": 0, "cohesive_energy_eV_per_atom": 4.55, "band_gap_eV": 0.0, "states_at_fermi_level_per_eV_per_atom": 0.31, "unenhanced_sommerfeld_coefficient_mJ_per_K2_per_mol_of_atoms": 0.73, "density_g_per_cm3": 8.44, "volume_Å3_per_atom": 16.54, "magnetic_order": "none", "dimensions_of_bonding": 3, "is_polar": false, "nearest_neighbours_Å": {"Tc–As": 2.42, "As–As": 2.46}, "neighbours": {"Tc1 and Tc4": "6 As at 2.42 to 2.56 Å and 4 Tc at 2.84 to 3.17 Å [TcAs₆ octahedron, angles 77 to 109°]", "Tc2 and Tc3": "6 As at 2.45 to 2.68 Å and 4 Tc at 2.90 to 3.17 Å [TcAs₆ octahedron, angles 77 to 111°]", "As1": "4 Tc (2 at 2.55, 1 at 2.56 and 1 at 2.58 Å) and 1 As at 2.80 Å", "As2": "4 Tc at 2.42 to 2.49 Å", "As3": "1 As at 2.46 Å and 4 Tc at 2.53 to 2.60 Å", "As4": "4 Tc (1 at 2.45, 2 at 2.48 and 1 at 2.53 Å) and 1 As at 2.46 Å", "As5": "4 Tc at 2.44 to 2.56 Å", "As6": "4 Tc at 2.45 to 2.68 Å and 1 As at 2.69 Å"}, "lowest_mixture_of_other_formulas": [{"formula": "Tc3As4", "space_group": "C2/m", "share_of_atoms": 0.747, "formation_energy_eV_per_atom": -0.327, "structure_is_from": "our own calculations"}, {"formula": "Tc6As13", "space_group": "R-3", "share_of_atoms": 0.253, "formation_energy_eV_per_atom": -0.269, "structure_is_by_analogy": true}], "energy_above_that_mixture_meV_per_atom": -7}, "measured": ["Measured at an unlisted temperature: a = 6.574 Å, b = 6.632 Å, c = 8.023 Å, α = 95.69°, β = 102.03° and γ = 104.31° (Jeitschko and Dietrich, Journal of Solid State Chemistry 57, 59, 1985; COD 1540176). The relaxed volume is 1.1% larger. In the measured cell, the relaxed fractional coordinates put every atom within 0.05 Å of its measured place.", "Measured: volume 16.36 Å³/atom (diffraction)."], "notes_on_the_results": {"notes": ["Through its 6 As, each Tc shares a face with 1 Tc, edges with 4 Tc, and corners with 7 Tc (Tc–As–Tc 120 to 140°).", "An estimate puts this formula's other structure higher. It rests on a stored DFT result in VASP's r²SCAN, shifted by a fit to the scale of our DFT code's r²SCAN. Only the shift depends on a structure that a learned potential relaxed. The nearest is in space group C2/m, and is estimated to lie about 15 meV per atom higher.", "The relaxed crystal is itself among the listed phases, one from the Materials Project, and the Materials Project or the COD lists a sample in its space group.", "No lower state came from starting with parallel spins."]}, "run_times": {"relaxation_and_ground_state": ["Our DFT code, r²SCAN single point, 5 runs (20 atoms): from 12 s (36 k-points, spin-polarised) to 47 s (288 k-points) on 16 vCPUs, summing to 2.2 min.", "Our DFT code, r²SCAN relaxation (20 atoms, 120 k-points, 8 steps): 56 s on 16 vCPUs (AMD EPYC).", "Our DFT code, r²SCAN single point with band energies (20 atoms, 144 k-points, bands at 370 k-points): 79 s on 16 vCPUs (AMD EPYC).", "Together these used 71 vCPU-minutes."]}}